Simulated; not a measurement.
{"formula": "C5H8BrCuF2NO2", "space_group": "P2_1/m", "property": "magnetic ground state among collinear orders", "method": {"name": "r²SCAN+rVV10", "program": "dft", "known_error": "On insulators without a U in our tests, it told rightly whether a magnet has a net moment or is an antiferromagnet in 124 of 135, missed measured ordered moments by 0.4 μB on average, and gave an order to 9 of 22 that really have none. Its competing phases and elements may have used any of our builds. Put on one zero, their energies agreed within 0.13 meV per atom in nine of ten, but about one magnetic run in fifty ended in another state."}, "notes": ["The moments are spins alone, and a site's is that within a sphere whose radius is about 0.4 of its atom's shortest bond.", "A label such as F1 counts that element's sites, in the structure's order.", "r²SCAN binds monovalent Cu in oxides too weakly against divalent Cu and the metal, by about 0.1 eV for each Cu atom in our test against measurement. So it makes Cu₂O unstable against CuO and Cu, though the real one is stable. r²SCAN binds monovalent Cu in halides too weakly against divalent Cu and the metal, by 0.3 to 0.5 eV for each Cu atom in our tests against measurement. So it makes the real CuCl, CuBr and CuI unstable, and halides with less Cu too stable.", "Without a U, the gap in r²SCAN+rVV10 of a compound with moments on an open d shell can be several times too narrow."], "caution": "Some of these results are doubtful; see the notes after them.", "values": {"magnetic_order": "antiferromagnetic", "kind_of_order_is_decided_in_this_method": true, "net_moment_μB_per_formula_unit": 0.0, "site_moments_μB": {"N": [0.04, -0.04], "Cu": [0.74, -0.74], "F1": [0.07, -0.07], "F2": [0.07, -0.07]}, "list_of_orders": [{"order": "the ground state's order (spins opposed in all of the Cu–Cu pairs at 5.30 Å, all at 5.32 Å and all at 7.49 Å)", "energy_meV_per_magnetic_atom": -2.7}, {"order": "spins opposed in all of the Cu–Cu pairs at 5.30 Å, all at 5.32 Å and none at 7.49 Å", "energy_meV_per_magnetic_atom": -2.7}, {"order": "spins opposed in none of the Cu–Cu pairs at 5.30 Å, all at 5.32 Å and all at 7.49 Å", "energy_meV_per_magnetic_atom": -1.6}, {"order": "spins opposed in none of the Cu–Cu pairs at 5.30 Å, all at 5.32 Å and none at 7.49 Å", "energy_meV_per_magnetic_atom": -1.5}, {"order": "parallel spins", "energy_meV_per_magnetic_atom": 0}]}, "structure": {"cell": {"a": 7.688, "b": 6.59, "c": 8.457, "beta": 105.67}, "sites": [["N", "2e", 0.136, 0.25, 0.1556], ["H", "2e", 0.308, 0.25, 0.8305], ["H", "2e", 0.3979, 0.25, 0.1391], ["H", "2e", 0.8659, 0.25, 0.1515], ["H", "2e", 0.984, 0.25, 0.6809], ["H", "4f", 0.1749, 0.569, 0.5784], ["H", "4f", 0.3791, 0.5688, 0.5775], ["Cu", "2e", 0.2196, 0.25, 0.4017], ["C", "2e", 0.0259, 0.25, 0.8141], ["C", "2e", 0.2076, 0.25, 0.8983], ["C", "2e", 0.258, 0.25, 0.0681], ["C", "2e", 0.9015, 0.25, 0.9062], ["C", "2e", 0.9594, 0.25, 0.0762], ["O", "4f", 0.2765, 0.0204, 0.5772], ["Br", "2e", 0.6523, 0.25, 0.7992], ["F", "2e", 0.4649, 0.25, 0.403], ["F", "2e", 0.9783, 0.25, 0.4185]], "relaxed_in": "r²SCAN+rVV10", "starting_structure": "a measured one from the Crystallography Open Database"}, "ground_state": {"method": "r²SCAN+rVV10", "program": "dft", "energy_above_hull_meV_per_atom": 209}, "notes_on_the_results": {"notes": ["By their coarse meshes of k-points, the list's energies can be several meV off.", "Spins are opposed in all of the Cu–Cu pairs at 5.30 Å and in all at 5.32 Å. The spins form alternating (010) layers, 3.3 Å apart.", "This is the lowest state found from ten collinear starts. The list's distances and energies, per Cu, are from rougher runs with fewer k-points, on the structure relaxed from parallel spins. With the full k-points, and relaxed only where that promised a gain, this state lies 2.7 meV per Cu below parallel spins. Relaxing this order promised next to no gain, so its structure is the one to which the parallel start relaxed. The list leaves out further states, from −1.4 up."]}}